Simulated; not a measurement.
{"title": "NF₃ breaking its N–F bond, on bare AlN(10-10)", "sort": "an etchant's dissociation", "process": "chemical etching, by neutral molecules or atoms in a vacuum, with no ions, light or solvent", "equation": "the surface + NF₃(g) → 3 F (each on 1 Al) + N (on 1 Al and 1 N), with the surface's Al86–N91 formed, and Al73–N92, Al75–N92 and Al86–N92 parted", "notation": "A star marks an atom that is bound to the rest of the solid, a dot a dangling bond, and (g) one molecule or atom in the gas.", "surface": "bare AlN(10-10).", "molecules": ["NF₃, nitrogen trifluoride"], "series": [{"series": "A molecule breaks one of its bonds on a bare surface (the surface: bare AlN(10-10))", "what_changes": "the etchant", "here": "NF₃"}, {"series": "A molecule breaks one of its bonds on a bare surface (the etchant: NF₃)", "what_changes": "the surface and its site", "here": "bare AlN(10-10)"}], "method": {"slab": "The slab was cut from the bulk crystal, with 4 bilayers and a bare, relaxed back. The lowest 2 are held. For this record DFT relaxed all but the 48 held atoms of the slab's 96 (Al₄₈N₄₈), in a periodic cell of 10.56 by 9.95 Å at 118° (0.93 nm²) that is 25 Å high. The cell's sides and the held atoms' places were set beforehand, with our DFT code, another plane-wave PAW code.", "dft": "Plane-wave PAW DFT in VASP 6.6.1, with a cutoff of 500 eV, the Γ point alone, Gaussian smearing of 0.01 eV and a dipole correction. Each gas is one molecule in a box, at the same cutoff. The PAW datasets are VASP's Al, F_GW_new and N_GW_new, whose projectors are applied in real space on slabs. Structures were converged on r²SCAN+rVV10's own forces, to 0.03 eV/Å unless a doubt says otherwise, by our optimiser, in which a learned potential only chooses the next point. Each energy is then a single point from a fresh start, with its total moment held at a whole number. Where a closed shell on a slab had orbitals that polarise easily, or a narrow gap, a start with opposed moments was tried too, and a triplet if that won, if the gap was narrow or, in r²SCAN+rVV10, if one atom had filled and empty levels close together. A molecule with a small gap was tried at other total moments. Other methods began from r²SCAN+rVV10's moments, and on a slab kept an open shell's total. The lowest state is given, and that search can miss a lower one. The values in HSE06-D3(BJ), rev-vdW-DF2 and RPBE are such single points on r²SCAN+rVV10's structures, and not those methods' own minima or saddles. RPBE has no dispersion term, so can put a state that dispersion binds, as it does a large adsorbed molecule, far too high. Short launches in RPBE start each run, seed its spins, and print the charges of r²SCAN+rVV10's orbitals, which they then hold still. Their energies and forces, of which VASP can warn, aren't used. HSE06's exact exchange is on VASP's coarser grid (PRECFOCK = Fast), which by an estimate puts about 1% of such cases off by 0.02 to 0.05 eV, or over 10% of a small value.", "search": "Paths were searched with the potential PET-MAD (PET-MAD-S 1.6, learned from r²SCAN without spin), with D3(BJ) added. From 3 choices of reacting atoms it relaxed 101 poses with the bonds half made, tried to climb from 7 of them to saddles, and drove the bonds from 10 other starts, and found 10 paths, repeats included. One of the lowest paths was then tried in DFT. A lower path, or another reaction altogether, may exist. Any barrier between the gas and the path's start wasn't searched for in DFT. Beside those counts, a second search from 30 new starts, with another learned potential, offered DFT no further path. The lowest product was sought from poses of the whole gas, and then by 200 relaxations in another learned potential, with the fragments set down at random sites or as in like cases' products. DFT relaxed 2 of the forms that those searches gave. The times that are listed leave out those searches' runs on the potentials.", "zero_point_terms": "They are harmonic, from the vibrations of 12 atoms at and around the reacting bonds, with all the others held. DFT's are from central differences of 0.03 Å, which soften the turning of an X–H, so that a free H₂'s or HF's reads up to about 200i cm⁻¹. "}, "known_errors": ["This sort of step hasn't been checked against measurements. Where 17 saddles from the same search were set against experiments, mostly for small molecules on silicon and metals, r²SCAN+rVV10's energy from the gas was off by 0.38 eV on average (70% of their mean size), and too low in 16. These checks, and any counts of repeated searches, are from calculations in our DFT code, another code. The quickest 26 of 28 steps that were searched afresh in both codes had the same sort of outcome, though in one a search found only a part of the path. Their r²SCAN+rVV10 barriers and other energies differed by a mean 0.018 eV (under 2%), and by at most 0.05 eV but for two reaction energies (0.13 and 0.28 eV), whose searches probably found different products. The other 2 weren't compared.", "In a random 44 steps with a whole barrier, a harder search from another seed moved that by a mean 0.04 eV (3%), and lowered no highest saddle by over 0.05 eV, but in two it found only a barrier 0.3 or 0.5 eV (5 or 48%) higher. Of eight with a partial or stray path, it lowered one by 1.05 eV (75% of those barriers' mean). Of 11 with no barrier, it gave a saddle in one. ", "Energies are electronic ones, extrapolated to no smearing, with no zero-point, thermal or entropy terms and no spin–orbit coupling. They hold for this slab and coverage, and the slab's size wasn't varied for this case."], "doubts": ["Some of these results are doubtful; see the notes after them."], "reacting_bonds": {"mechanism_searched": "One N–F bond parts. The halves were drawn towards open atoms of the surface, but are free to end anywhere, or to part further.", "site_and_mechanism": "with F drawn to Al and N to N", "bonds_to_break": ["F98–N97"], "pairs_that_the_search_drew_together": ["Al85–F98", "N92–N97"]}, "outcome": "No barrier was found along this path. DFT followed it downhill to the reacted state. It starts 0.18 eV below the reactants apart, with the gas's nearest atom 3.4 Å from one of the surface's. The gas can also stay whole, as the adsorbed complex, and the barrier from that is unknown. The lowest product found with no other bond of the gas parted is F (on 1 Al) + NF₂ (on 1 Al and 1 N).", "values": [{"quantity": "barrier from the path's start to its end", "definition": "No saddle was found, in r²SCAN+rVV10. The other methods didn't test that.", "eV": {"r²SCAN+rVV10": 0.0}}, {"quantity": "adsorption energy", "definition": "The energy of the adsorbed complex less that of the reactants apart. It's negative where the gas binds, before it reacts. Only places near the reacting sites were searched.", "eV": {"r²SCAN+rVV10": -0.55, "HSE06-D3(BJ)": -0.47, "rev-vdW-DF2": -0.41, "RPBE": 0.09}, "agreement": "The slab's 3 methods with dispersion agree on the sign, and span 0.14 eV, or 25% of r²SCAN+rVV10's value. RPBE, without dispersion, has the opposite sign to r²SCAN+rVV10.", "zero_point_term_to_add_eV": {"r²SCAN+rVV10": 0.04}}, {"quantity": "reaction energy", "definition": "The energy of the path's end less that of the reactants apart. It's negative where the step releases energy. The product is the minimum in which this path ends, and may not be the lowest.", "eV": {"r²SCAN+rVV10": -10.58, "HSE06-D3(BJ)": -10.34, "rev-vdW-DF2": -10.02, "RPBE": -9.9}, "agreement": "The slab's 3 methods with dispersion agree on the sign, and span 0.56 eV, or 5% of r²SCAN+rVV10's value. RPBE, without dispersion, has the same sign as r²SCAN+rVV10.", "zero_point_term_to_add_eV": {"r²SCAN+rVV10": -0.02}}, {"quantity": "reaction energy to the lowest product found, with no further reaction", "definition": "The energy of the same bond's splitting, to the lowest product of a separate search over sites and conformers, which a learned potential proposed and DFT relaxed. No path to that product was calculated. This case's series take this value. In it N97 is bonded to N91, F99, F100 and Al86; F98 is bonded to Al85. The path's own product is lower, but has reacted further.", "eV": {"r²SCAN+rVV10": -4.76, "HSE06-D3(BJ)": -4.56, "rev-vdW-DF2": -4.54, "RPBE": -3.78}, "agreement": "The slab's 3 methods with dispersion agree on the sign, and span 0.22 eV, or 5% of r²SCAN+rVV10's value. RPBE, without dispersion, has the same sign as r²SCAN+rVV10."}], "states": {"about": "All of these are r²SCAN+rVV10's, unless a key names another method. An atom's number is its place in the cell, and a bonded neighbour is any atom within about 1.3 times the sum of the covalent radii, which at a saddle can be a mere contact. Energies count from the surface before the step, with any arriving gas far away. Stiff vibrations are the harmonic ones above 1300 cm⁻¹, of the atoms around the reacting bonds alone. A slab's gap and edges are those of the whole thin slab at its k-points, surface states and underside included, so they aren't the material's own. Where a molecule has no bound empty level, its LUMO is a state of its box. The dipole is the whole cell's, and is positive where its positive end is on top. Bader's charges are from VASP's smooth valence density, in basins that critic2 found, and in tests lay up to 0.23 e from those of our DFT code (about 6% of Si's, and 10% of H's). ", "in_order": [{"state": "the surface before the step", "is": "a minimum", "bonded_neighbours_Å": {"Al85": "N91 1.76, N81 1.83, N79 1.83", "N92": "Al86 1.76, Al75 1.83, Al73 1.83"}, "bader_charges_e": {"Al85": 2.34, "N92": -2.33}, "gap_eV": {"r²SCAN+rVV10": 3.12, "HSE06-D3(BJ)": 3.89}, "band_edges_from_the_vacuum_eV": {"r²SCAN+rVV10": {"highest_filled": -5.85, "lowest_empty": -2.73}, "HSE06-D3(BJ)": {"highest_filled": -6.34, "lowest_empty": -2.45}}, "dipole_e_Å": -0.01}, {"state": "the arriving gas", "is": "a molecule of NF₃", "lengths_Å": {"F98–N97": 1.38}, "bonded_neighbours_Å": {"N97": "F100 1.38, F99 1.38, F98 1.38", "F98": "N97 1.38"}, "bader_charges_e": {"N97": 0.9, "F98": -0.3}, "homo_lumo_gap_eV": {"r²SCAN+rVV10": 8.01, "HSE06-D3(BJ)": 9.67}}, {"state": "the adsorbed complex", "is": "a minimum off the path, the lowest that was found with the gas whole, which may lie at another site", "energy_eV": -0.55, "lengths_Å": {"F98–N97": 1.37, "N97–Al87": 2.26, "F100–Al87": 3.05}, "bonded_neighbours_Å": {"Al87": "N93 1.77, N83 1.85, N81 1.85, N97 2.26", "N97": "F99 1.37, F98 1.37, F100 1.37, Al87 2.26", "F98": "N97 1.37", "F100": "N97 1.37"}, "bader_charges_e": {"Al87": 2.38, "N97": 0.77, "F98": -0.28, "F100": -0.27, "sum over the atoms from the gas": -0.05}, "gap_eV": {"r²SCAN+rVV10": 3.08, "HSE06-D3(BJ)": 3.86}, "dipole_e_Å": 0.19, "other_bonds_since_the_reactants": "Al87–N97 formed"}, {"state": "the path's start", "is": "no minimum, but the point from which DFT's free relaxation began, as the potential's search placed it", "energy_eV": -0.18, "lengths_Å": {"F98–N97": 1.4, "Al85–F98": 3.38, "N92–N97": 3.35}}, {"state": "the path's end", "is": "a minimum", "energy_eV": -10.58, "lengths_Å": {"F98–N97": 4.94, "Al85–F98": 1.67, "N92–N97": 1.1}, "stiff_vibrations_per_cm": [2495], "bonded_neighbours_Å": {"Al85": "F98 1.67, N91 1.89, N81 1.93, N79 1.93", "N92": "N97 1.10", "N97": "N92 1.10, Al86 2.05", "F98": "Al85 1.67"}, "bader_charges_e": {"Al85": 2.45, "N92": 0.28, "N97": -0.3, "F98": -0.87, "sum over the atoms from the gas": -2.91}, "gap_eV": {"r²SCAN+rVV10": 2.31, "HSE06-D3(BJ)": 3.27}, "dipole_e_Å": -0.69, "other_bonds_since_the_reactants": "Al86–N91, Al86–N97, Al88–F100 and Al89–F99 formed, and Al73–N92, Al75–N92, Al86–N92, N97–F99 and N97–F100 parted"}]}, "structures": {"about": "Positions in Å of the reacting groups and the atoms that hold them, with the vacuum along +z. The minima and saddles are r²SCAN+rVV10's. The slab is periodic in its plane, so two bonded atoms may be printed a cell apart.", "the path's start": "Al73 -2.33 4.37 14.09; Al75 0.41 5.83 14.09; N79 -3.22 6.04 14.01; N81 -0.49 7.50 14.01; Al85 -2.20 7.43 14.66; Al86 -4.55 11.81 14.65; Al88 -1.81 13.28 14.64; Al89 -7.29 10.35 14.64; N91 -3.03 8.97 14.86; N92 -5.37 13.36 14.85; N97 -5.69 13.71 18.17; F98 -1.78 6.00 17.70; F99 -6.35 13.41 19.36; F100 -4.57 14.37 18.63", "the path's end": "Al73 -2.65 4.36 13.88; Al75 0.59 6.09 13.88; N79 -3.21 6.11 14.01; N81 -0.56 7.53 14.01; Al85 -2.24 7.50 14.94; Al86 -4.02 10.82 14.91; Al88 -1.82 13.20 14.98; Al89 -7.22 10.31 14.98; N91 -3.13 9.16 14.77; N92 -4.42 11.57 17.93; N97 -4.30 11.34 16.87; F98 -1.93 6.91 16.47; F99 -6.80 9.91 16.55; F100 -1.72 12.63 16.56"}, "notes_on_the_results": {"doubts": ["By the path's end, N97–F99 and N97–F100 parted too. The search didn't ask for that, and the energies include it.", "The path's own product is bonded to its own periodic image, in a chain along the surface. "]}, "run_times": ["search for the step's paths with the learned potential PET-MAD and D3(BJ) (100 atoms): 1,605 s on 16 vCPUs (AMD EPYC).", "starts for a second search with the learned potential PET-MAD and D3(BJ) (100 atoms): 293 s on 8 vCPUs (AMD EPYC).", "searches for saddles and their ends with a learned potential, and not DFT (100 atoms): 234 s on one shared H100.", "r²SCAN+rVV10 relaxation in VASP, with the learned potential PET-MAD choosing the steps (96 atoms): 227 s on 16 vCPUs (AMD EPYC).", "r²SCAN+rVV10 single point in VASP, after a rough start in RPBE, 6 runs (96 to 100 atoms): 160 to 275 s each on 32 vCPUs (AMD EPYC, Intel Xeon).", "r²SCAN+rVV10 relaxation of a molecule in VASP, with the learned potential PET-MAD choosing the steps (4 atoms): 192 s on 8 vCPUs (AMD EPYC).", "r²SCAN+rVV10 single point of a molecule in VASP, after a rough start in RPBE (4 atoms): 182 s on 8 vCPUs (AMD EPYC).", "r²SCAN+rVV10 search for saddles and their ends in VASP, with the learned potential PET-MAD choosing the steps (100 atoms): 3,152 s on 32 vCPUs (AMD EPYC).", "r²SCAN+rVV10 relaxation in VASP, with the learned potential PET-MAD choosing the steps, 3 runs (100 atoms): 173 to 212 s each on 32 vCPUs (AMD EPYC, Intel Xeon).", "rev-vdW-DF2 single point in VASP, after a rough start in RPBE, 4 runs (96 to 100 atoms): 111 to 252 s each on 16 vCPUs (AMD EPYC, Intel Xeon).", "RPBE single point in VASP, after a rough start in RPBE, 4 runs (96 to 100 atoms): 90 to 148 s each on 16 vCPUs (AMD EPYC, Intel Xeon).", "HSE06-D3(BJ) single point in VASP, after a rough start in RPBE, 4 runs (96 to 100 atoms): 202 to 527 s each on 32 vCPUs (AMD EPYC, Intel Xeon).", "rev-vdW-DF2 single point of a molecule in VASP, after a rough start in RPBE (4 atoms): 37 s on 8 vCPUs (AMD EPYC).", "RPBE single point of a molecule in VASP, after a rough start in RPBE (4 atoms): 19 s on 8 vCPUs (AMD EPYC).", "HSE06-D3(BJ) single point of a molecule in VASP, after a rough start in RPBE (4 atoms): 32 s on 8 vCPUs (AMD EPYC).", "r²SCAN+rVV10 force constants by finite differences in VASP, 3 runs (96 to 100 atoms): 1,421 to 3,990 s each on 32 vCPUs (AMD EPYC).", "r²SCAN+rVV10 force constants by finite differences in VASP (4 atoms): 621 s on 8 vCPUs (AMD EPYC)."]}